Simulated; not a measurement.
{"formula": "CaCoPtGe2", "space_group": "I-4m2", "property": "magnetocrystalline anisotropy and orbital moments", "method": {"name": "r²SCAN with spin–orbit coupling, in the projected form, by second variation, summed by tetrahedra", "program": "dft", "known_error": "On 20 ferromagnetic metals in our tests, given their measured structures and orders, it had the measured easy direction for 16 and the anisotropy constant within a factor of two for 10, but another order can reverse its sign. r²SCAN has no unique form for spins that can tilt. On 60 random magnets with small cells, in the DFT code but with smearing, older PAW data and coarser k-meshes, the spin–orbit part in its multicollinear form, which we trust less, differed from the projected form's by a median of 21%, and had the other sign for 6. In the projected form, second variation came within 10% of self-consistent runs for 56 of the 58 of those that had both."}, "notes": ["In the calculated order, spins are opposed in all of the Co–Co pairs at 4.15 Å and in none at 5.87 Å. The real crystal's pattern can be another.", "With so heavy an element, second variation can be a third off a self-consistent result.", "The anisotropy is for 0 K, and includes the dipolar energy. We haven't tested the orbital moments against measurements.", "The remaining notes are on the crystal's structure and ground state.", "r²SCAN puts the magnetic metals Cr, Fe and Co too low in energy beside many of their compounds, so one that has been made can seem unstable, most of all where that element is among its competing phases.", "r²SCAN can give a metal moments that are too large, or that the real one lacks, and can choose the wrong order."], "structure": {"cell": {"a": 4.152, "c": 10.251}, "sites": [["Ca", "2a", 0, 0, 0], ["Co", "2c", 0, 0.5, 0.25], ["Pt", "2d", 0, 0.5, 0.75], ["Ge", "4e", 0, 0, 0.3742]], "relaxed_in": "r²SCAN", "starting_structure": "a calculated one from the Alexandria database"}, "values": {"anisotropy_constant_MJ_per_m3": 0.66, "anisotropy_energy_meV_per_magnetic_atom": 0.37, "easy_axis": "c", "hard_axis": "[110]", "direction_is_clear_of_the_k_point_error": true, "orbital_moments_μB": {"spins along c": {"Co": 0.046}, "spins along [1 −1 0]": {"Co": 0.058}}}, "ground_state": {"method": "r²SCAN", "program": "dft", "energy_above_hull_meV_per_atom": 7, "magnetic_order": "antiferromagnetic"}, "notes_on_the_results": {"notes": ["Spin–orbit coupling is added to the collinear state by second variation. In r²SCAN the spin moments within atomic spheres are Co ±1.44 μB.", "The easiest direction is c. Spins along [1 −1 0] cost 0.366 meV per magnetic atom more, and along [110], the hardest, 0.792. The barrier between the first two is K = 0.66 MJ/m³, to within about 0.13 from the k-points and how they are summed. The order has less symmetry than the crystal, and this is for the domain whose spins are reversed by the shortest step along [1 −1 1] and kept by that along [111].", "In meV per magnetic atom, the energy along [1 −1 0] less that along c is made of +0.367 from spin–orbit coupling in second variation with smearing, −0.003 from removing the smearing and +0.002 from the dipolar fields between the atoms (without a sample's shape). Half the change in each element's spin–orbit energy is Ca −0.001, Co −0.106, Pt +0.439, Ge +0.055. That splits what two elements cause together equally between them, and would add up to the first part if second order were exact.", "Orbital moments are means over a site's atoms, projected on orthogonalised (Löwdin) atomic orbitals, in second variation, and positive where parallel to the atom's spin.", "The dipolar part is summed over the spin density of the run without spin–orbit coupling. It leaves out each atom's field on itself, taking an atom to be all the points that lie nearest to it. With touching spheres as the atoms, it would be +0.001 meV per magnetic atom, in place of +0.002.", "In its projected form, r²SCAN sees the spin density only along the direction that is being tested, so a tilt of the spins away from that direction has no exchange field.", "The finest k-mesh has 8,100 points. The directions' energies are summed on it by tetrahedra, which have no smearing but converge more slowly with the k-mesh. The density, the spin and orbital moments and the elements' shares have a Gaussian smearing of 0.1 eV. The PAW data and the cutoff, of 627 eV, are the defaults of the DFT code."]}, "run_times": {"this_property": ["r²SCAN single point (10 atoms, 300 k-points, spin-polarised): 56 s on 8 vCPUs (Intel Xeon).", "NumPy and SciPy, dipolar sum over the spin density: 7 s on 8 vCPUs (Intel Xeon).", "r²SCAN single point with force-theorem magnetic anisotropy, continued from the converged state, 2 runs (10 atoms, 300 k-points, spin-polarised): 12 min (2,400-point k-mesh for the non-self-consistent bands) and 31 min (8,100-point k-mesh for the non-self-consistent bands) on 8 vCPUs (Intel Xeon).", "Together these used 5.8 vCPU-hours."]}}